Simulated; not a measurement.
{"material": "amorphous Bi₅₅Pb₄₅ oxide", "nominal_atomic_percent": {"Bi": 24.18, "O": 56.04, "Pb": 19.78}, "how_its_cells_were_made": "The learned potential PET-MAD-S 1.6 cooled 6 melts of about 99 atoms (starting temperature 4100 to 4400 K) at 90 to 97 K/ps, with its pressure corrected to DFT's, to 45% of their starting temperature, and then to 300 K in a few ps. VASP, in r²SCAN+rVV10 without spin, then relaxed each glass's atoms and volume at 0 K. Springs kept the hot anions from pairing. So fast a quench leaves more disorder than a real glass has, and the composition may really crystallise or unmix.", "cell": "Number 5 of 6. One cell's values scatter about the glass's.", "atoms_in_the_cell": {"Bi": 24, "O": 55, "Pb": 19}, "structure": {"method": "A learned potential's quench, last relaxed in r²SCAN+rVV10 by our DFT code.", "cubic_cell_side_angstrom": 12.513, "positions_angstrom": {"Bi": [[10.79, 1.74, 5.7], [9.55, 3.68, 9.3], [1.24, 5.5, 5.27], [8.25, 11.94, 5.05], [5.96, 6.42, 6.72], [7.52, 9.61, 7.62], [4.16, 3.18, 7.46], [0.78, 3.55, 8.08], [7.3, 3.11, 6.21], [4.86, 12.21, 6.66], [2.74, 0.75, 9.87], [10.95, 9.88, 6.71], [7.58, 11.6, 1.22], [5.42, 9.86, 4.1], [3.8, 6.94, 2.55], [0.83, 12.48, 7.04], [9.34, 9.01, 3.72], [6.77, 0.99, 9.29], [4.68, 3.28, 12.39], [1.43, 8.68, 12.04], [12.3, 7.85, 2.85], [6.66, 6.08, 10.06], [0.9, 7.94, 8.43], [1.47, 4.63, 1.31]], "O": [[5.83, 9.77, 6.21], [2.84, 0.85, 7.8], [11.15, 8.05, 4.56], [9.76, 9.93, 8.47], [1.27, 2.49, 1.66], [4.87, 0.25, 9.57], [11.11, 3.79, 0.84], [11.06, 12.39, 6.7], [3.58, 4.67, 1.0], [1.17, 3.88, 11.77], [12.31, 8.21, 10.18], [5.95, 4.69, 11.57], [11.33, 7.75, 7.64], [3.65, 11.11, 4.5], [3.23, 9.07, 0.59], [8.78, 1.31, 4.47], [10.28, 10.84, 4.21], [5.47, 7.65, 10.75], [5.67, 2.6, 1.55], [5.47, 5.96, 3.37], [7.69, 5.23, 6.43], [6.88, 0.03, 7.46], [6.02, 12.17, 4.72], [9.74, 11.67, 1.03], [8.3, 4.67, 1.77], [1.27, 5.82, 9.24], [3.68, 8.33, 4.16], [0.77, 9.8, 3.28], [0.35, 2.01, 6.59], [5.21, 11.22, 2.02], [4.75, 1.75, 6.0], [10.8, 6.12, 2.38], [2.69, 5.49, 3.56], [2.39, 4.15, 6.32], [7.86, 9.65, 0.46], [11.95, 1.05, 3.96], [2.58, 8.33, 10.27], [8.82, 9.15, 5.97], [12.22, 4.79, 6.8], [9.85, 5.65, 8.76], [2.41, 11.21, 10.28], [5.26, 4.33, 6.09], [0.34, 10.24, 8.13], [5.21, 5.67, 8.58], [9.35, 2.98, 7.39], [11.61, 3.44, 9.54], [7.27, 7.57, 8.11], [0.54, 0.48, 9.07], [10.82, 9.02, 1.9], [5.17, 10.41, 11.65], [6.26, 2.79, 8.4], [7.06, 3.68, 3.98], [1.54, 6.64, 12.27], [0.38, 4.09, 3.97], [7.81, 10.9, 3.19]], "Pb": [[5.74, 8.58, 0.25], [3.6, 11.25, 0.45], [7.67, 5.8, 3.6], [4.49, 0.44, 3.28], [11.69, 11.62, 2.65], [10.05, 9.81, 12.46], [10.78, 4.0, 3.08], [4.28, 9.84, 9.71], [3.18, 6.07, 10.62], [7.81, 2.53, 2.21], [10.05, 7.93, 9.57], [10.24, 5.95, 6.56], [2.05, 9.63, 5.01], [12.36, 2.17, 12.42], [1.39, 2.06, 3.92], [9.76, 5.64, 0.5], [12.5, 11.11, 10.08], [12.29, 5.45, 10.85], [4.64, 3.85, 3.81]]}}, "density": {"method": "The volume that VASP's r²SCAN+rVV10 gave after the learned potential's quench.", "known_error": "It was 4% from the measured density (root mean square) in 45 oxide glasses and dense films.", "g_per_cm3": 8.33}, "thermal_conductivity": {"method": "Calculated by the harmonic theory of Allen and Feldman, in r²SCAN+rVV10 without spin, by our plane-wave PAW DFT code. That relaxed the cell's atoms again at its volume, to 0.003 eV/Å, and found its force constants by perturbation theory, at 500 eV and Γ. They were interpolated to 4×4×4 wavevectors, with the long-ranged forces of the Born charges. A mode's diffusivity sums its couplings to the others by the heat flux, and we gave that sum's delta function a Gaussian's standard deviation of 0.61 meV, which is four spacings of the lower half of the modes. The modes have Bose–Einstein statistics, and the structure is frozen at every temperature. Anharmonicity, the long free paths of sound waves, any electrons' heat and a film's interfaces are left out.", "known_error": "It usually reads low, and it failed its check on films. For about 55 bulk oxide glasses at room temperature, it gave a median 0.8 of the measured value, and 0.65 to 1.1 for eight in ten. About a quarter of those were measured as diffusivities, which we multiplied by our own heat capacities. For 19 oxide and nitride films the median was 0.8 too, but that range was 0.5 to 1.6, and it predicted the changes between one laboratory's films no better than assuming none. In–Zn and In–Ga–Zn oxides read 0.45 to 0.75, and no oxide of Hf or Zr could be checked. Other temperatures are nearly unchecked, and the cold values can be much lower still, as Si₃N₄'s was at 100 K.", "at_300_k_w_per_m_k": 0.353, "along_x_y_and_z_at_300_k_w_per_m_k": [0.399, 0.352, 0.309], "by_temperature_w_per_m_k": {"100 K": 0.207, "150 K": 0.264, "200 K": 0.306, "250 K": 0.334, "300 K": 0.353, "400 K": 0.376, "500 K": 0.388, "600 K": 0.395}}, "dielectric_response": {"method": "Perturbation theory in r²SCAN+rVV10 by our DFT code, on a shifted 2×2×2 mesh, with the ions' part from the harmonic modes at Γ. One soft mode can dominate that part in a cell.", "known_error": "These weren't themselves checked against measurements. In 356 oxide cells both constants were a median 2% above those of a method in VASP, whose static constant erred by about 25% against measured oxides. That one was 1.6 to 1.8 times too high for five of nine films with much La or Zr, and only 0.4 to 0.6 of the four highest measured constants, those of Nb₂O₅, SrTa₂O₆, LaLuO₃ and a bismuth borate.", "electronic_dielectric_constant": 5.26, "static_dielectric_constant": 22.6, "mean_born_charges_e": {"Bi": 3.69, "O": -2.57, "Pb": 2.78}}, "run_times": ["r²SCAN+rVV10 relaxation, perturbation theory with a field and Allen–Feldman sums in our DFT code (98 atoms): 1,068 s on 16 vCPUs (AMD EPYC)."]}